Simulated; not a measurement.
{"formula": "In7Sn", "space_group": "Fm-3m", "property": "optical response and colour of a metal", "method": {"name": "r²SCAN", "program": "dft", "known_error": "In our tests on 21 metals, its reflectance near 633 nm missed the measured one by 4 percentage points in the median, but by 19 to 28 in copper, TiN and AuAl₂, and in an earlier test by 38 in VN."}, "notes": ["The spectrum is that of independent particles, without local fields or spin–orbit coupling. The free electrons' damping isn't calculated, but taken as 0.1 eV. The transitions between bands are smeared by 0.1 eV, and their lifetimes, which would smooth peaks and dips, are left out.", "A reflectance is a flat surface's at normal incidence, and the colour is that of its mirror reflection in daylight. They and ε are means over polarisations. The film is free-standing and has that mean ε, and the sunlight is AM1.5G. The sphere is far smaller than the wavelength, and a value for a range is a mean over photon energy.", "The lowest plasmon is taken as the first energy at which ε₁ rises through zero with an ε₂ under 2, or under 5 if that zero is sharp. The strongest peak of energy loss can lie far higher. Over 8 eV ε₁ often grazes zero, so the plasmon can be many eV wide, and another zero could have counted. Its energy hasn't been tested against measurement.", "The remaining notes are on the crystal's structure and ground state.", "r²SCAN puts grey tin, the reference for Sn, about 0.1 eV per atom too far below white tin, the metal (against the real difference in Mehl et al., arXiv:2010.07168). So a metal's formation energy can be about 0.1 eV too high for each Sn atom, as our fit to measured intermetallics also finds, with a wide scatter. That changes its energy above the hull only where elemental Sn is a competing phase."], "values": {"unscreened_plasma_energy_of_free_electrons_eV": 8.98, "lowest_plasmon_eV": 11.32, "interband_onset_eV": null, "reflectance_percent": {"450 nm": 89, "550 nm": 89, "633 nm": 89, "650 nm": 89}, "permittivity_at_633_nm": {"ε1": -43, "ε2": 18}, "interband_ε2": {"0.5 eV": 170, "0.75 eV": 50, "1 eV": 29, "1.25 eV": 29, "1.5 eV": 34, "2 eV": 16, "3 eV": 5.0, "5 eV": 0.98}, "plasmonic_quality_−ε1/ε2_at_633_nm": 2.4, "colour_CIELAB": {"L*": 96, "a*": 0, "b*": 0, "C*": 0}, "sunlight_absorbed_by_an_opaque_piece_percent": 10, "daylight_through_a_10_nm_film_percent": 13, "absorption_of_a_small_sphere_in_water_um2_per_um3": {"400 to 700 nm": 3.8, "700 to 1350 nm": 1.2}, "mean_interband_ε2_from_800_to_2500_nm": 47}, "structure": {"cell": {"a": 9.443}, "sites": [["In", "4a", 0, 0, 0], ["In", "24d", 0, 0.25, 0.25], ["Sn", "4b", 0.5, 0.5, 0.5]], "relaxed_in": "r²SCAN", "starting_structure": "a calculated one from the Alexandria database"}, "ground_state": {"method": "r²SCAN", "program": "dft", "energy_above_hull_meV_per_atom": 46, "magnetic_order": "none"}, "notes_on_the_results": {"notes": ["The DFT code found the electrons' ground state again for the spectrum, with its own PAW datasets, at the structure that an earlier build had relaxed. The spectrum's ε₁ includes, at each photon energy, the part from the empty bands above those that are summed, and from the atoms' cores where their datasets allow that.", "With the transitions between bands, the lowest plasmon lies at 11.32 eV, where the mean ε₁ rises through zero and ε₂, with the free electrons' part, is 0.07.", "The mean ε₂ of the transitions between bands is already over 1 at 0.3 eV, the lowest energy that is looked at, so no onset is given. A clear window, in which it stays under 1 just above the plasmon, is looked for only where the plasmon lies under 5 eV.", "The absorption of a small sphere of it in water has no strong, clear peak between 0.5 and 5 eV, but rises to 63 μm² per μm³ by 5 eV. The sphere's plasmon needs ε₁ near −3.5 and a small ε₂."]}, "run_times": {"this_property": ["r²SCAN single point with independent-particle optics (8 atoms, 7×7×7 k-mesh, 61 empty bands, k·p interpolation between the k-points): 85 s on 16 vCPUs (Intel Xeon)."]}}